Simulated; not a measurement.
{"formula": "ScS0.5P0.5", "space_group": "Fm-3m", "property": "random alloy", "of": {"alloy": "ScS1-xPx", "x": 0.5}, "method": {"name": "r²SCAN on a special quasirandom cell of 60 atoms, at 0 K and without the entropy of mixing", "program": "The DFT code, and icet 4.0 for the arrangement", "known_error": "We have no test on such alloys, and in our tests on eight alloys of two metals, the mixing energy missed the measured or fitted one by 17 meV per atom on average, and by 48 in Cu–Au."}, "notes": ["Neither end member was found to have moments, and the cell was calculated without spin.", "The distances are means over each shared site's 6 nearest atoms."], "values": {"mixing_energy_meV_per_atom": -59.4, "interaction_parameter_eV_per_shared_site": -0.475, "formation_energy_eV_per_atom": -1.959, "density_g_per_cm3": 3.48, "volume_Å3_per_atom": 18.27, "volume_above_vegards_law_percent": 0.2, "mean_nearest_neighbour_distances_Å": {"Sc–S": 2.65, "Sc–P": 2.61}}, "structure": {"cell": {"a": 5.267}, "sites": [["Sc", "4a", 0, 0, 0], [{"S": 0.5, "P": 0.5}, "4b", 0.5, 0.5, 0.5]], "relaxed_in": "r²SCAN", "starting_structure": "one between the relaxed ScS and ScP, both begun in the structure of ScS, which is a calculated one from the Materials Project"}, "ground_state": {"method": "r²SCAN", "program": "dft", "energy_above_hull_meV_per_atom": 6}, "notes_on_the_results": {"notes": ["Among measured and predicted phases the hull is of Sc2PS (R-3m), and lies 65 meV per atom below the end members in this structure, from which the mixing energy is taken.", "The mixing energy takes the end members on the cell's own k-points, and would be −59.5 meV per atom with them on their usual meshes. In our tests on small cells of metals, the k-points left errors of up to 4 meV per atom in the mixing energy.", "The structure is the supercell's average, in ScS's symmetry, and the atoms lie up to 0.08 Å from its sites. A learned potential took the relaxation's first steps, and DFT finished it.", "The formation energy is relative to hcp Sc (ferromagnetic in r²SCAN, unlike the real metal; the moments lower that metal by about 40 meV per Sc atom), orthorhombic S₈ and black P (measured enthalpies usually start from red P or else from white P, which lies higher).", "The crystal lies 6 meV per atom above another structure of this formula, one built by analogy with a form of Y₂PS, in space group R-3m. That structure has a formation energy of −1.966 eV per atom and 18.3 Å³ per atom, and is listed with 4 atoms in its primitive cell. On its own mesh of k-points, that structure's gap is zero in r²SCAN."]}, "run_times": {"this_property": ["r²SCAN single point, 4 runs (2 atoms): from 3 s (12×12×12 k-mesh, spin-polarised, light settings) to 4 s (6×6×6 k-mesh, spin-polarised) on 4 vCPUs (AMD EPYC), summing to 13 s.", "r²SCAN relaxation, 2 runs (2 atoms, 4 steps): 4 s (14×14×14 k-mesh) and 5 s (18×18×18 k-mesh) on 4 vCPUs (AMD EPYC).", "r²SCAN single point with band energies (2 atoms, 11×11×11 k-mesh, bands at 199 k-points): 4 s on 4 vCPUs (AMD EPYC).", "The learned potential PET-MAD, first guess at the structure, which DFT may not use (2 atoms): 11 s on 4 vCPUs (Intel Xeon).", "r²SCAN single point, 6 runs (2 atoms): from 4 s (6×6×6 k-mesh, spin-polarised) to 14 s (2,880 k-points) on 4 vCPUs, summing to 47 s.", "r²SCAN single point (60 atoms, 96 k-points): 2.9 min on 16 vCPUs (Intel Xeon).", "r²SCAN relaxation, 2 runs (2 atoms, 4 steps): 8 s (13×13×13 k-mesh) and 9 s (18×18×18 k-mesh) on 4 vCPUs (Intel Xeon).", "r²SCAN relaxation (60 atoms, 48 k-points, 4 steps): 3.1 min on 16 vCPUs (Intel Xeon).", "r²SCAN single point with band energies (2 atoms, 11×11×11 k-mesh, bands at 182 k-points): 5 s on 4 vCPUs (Intel Xeon).", "The learned potential PET-MAD, relaxations of the shaken end members, with the choice of their supercell (60 atoms): 23 s on 4 vCPUs (Intel Xeon).", "icet and the learned potential PET-MAD, search for a special quasirandom structure, and its relaxation to start DFT from (60 atoms): 24 s on 4 vCPUs (Intel Xeon).", "Together these used 1.8 vCPU-hours.", "Its runs, timed or not, include those on its pure end members."]}}